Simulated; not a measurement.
{"formula": "ZnSnSbAs", "space_group": "Cc", "property": "point defect", "of": {"defect": "Li on Zn's site"}, "method": {"name": "DD-RSH-CAM supercell at one k-point, with the atoms held where r²SCAN+rVV10 left them after a search in PBEsol, and corrected for its size", "program": "VASP 6.6.1, with our DFT code for the band gap and the permittivities, and pydefect 0.10.1 for the correction", "known_error": "Four deep acceptors' levels were 0.4 to 1.2 eV deeper than measured."}, "notes": ["Those differ slightly, which adds to the error of any difference between the runs, and can by itself fail a check.", "Charges from +1 to −1 were calculated, in a supercell of 48 atoms whose images lie 11.3 Å apart. There, at one mean-value k-point, away from Γ, VASP relaxed eight defect structures with PBEsol, and then, with r²SCAN+rVV10, the best at each charge that the defect held. A relaxation stops, often at its first step in the second functional, once it is predicted to gain under 4 meV more in the first or 8 meV in the second, and that gain is counted. One that runs out of steps may have up to 50 meV left. The size correction (after Kumagai and Oba) uses a static permittivity of 14.4 to 17.0 by axis, from our DFT code's perturbation theory with r²SCAN. That functional gives this crystal a direct gap of only 0.19 eV, so the permittivity is a rough one, from a coarse k-mesh that avoids the points of high symmetry.", "Only the nearest neighbours are listed, so longer bonds may be left out.", "A shallow level's depth isn't the hybrid's own, since the model takes its mass and permittivity from the study in r²SCAN.", "The remaining notes are on the crystal's structure and ground state.", "The ground state's two gaps alone don't show whether spin–orbit coupling has inverted the bands.", "With spin–orbit coupling a gap in r²SCAN+rVV10 is usually too narrow, unless the bands are inverted, so it needn't be nearer the real one than the gap without."], "caution": "The crystal's structure or ground state is in some doubt; see the notes after the results.", "values": {"host_band_gap_eV": 0.59, "stable_charges": [0, -1], "transition_levels": [{"charges": "0/-1", "above_valence_band_eV": 0.01, "below_conduction_band_eV": 0.57, "kind": "shallow acceptor"}]}, "structure": {"cell": {"a": 8.575, "b": 8.574, "c": 7.418, "beta": 125.18}, "sites": [["Zn", "4a", 0, 0.1393, 0], ["Sn", "4a", 0.025, 0.3851, 0.5], ["Sb", "4a", 0.1249, 0.1114, 0.7507], ["As", "4a", 0.1498, 0.3632, 0.2494]], "relaxed_in": "r²SCAN+rVV10", "starting_structure": "a calculated one from the Open Quantum Materials Database"}, "ground_state": {"method": "r²SCAN+rVV10", "program": "our DFT code", "energy_above_hull_meV_per_atom": 12, "magnetic_order": "none"}, "notes_on_the_results": {"notes": ["VASP then ran DD-RSH-CAM on two of the defect's structures and on the perfect cell, with the atoms held. Those are the states that were stable in r²SCAN or might become so, and the hybrid hasn't tested any other charge. The valence-band top is the perfect cell's highest level, moved by r²SCAN's step from its k-point to the true top, and the gap of 0.6 eV is DD-RSH-CAM's by our DFT code. These values leave out spin–orbit coupling, which narrows the ground state's gap by 0.11 eV. DD-RSH-CAM's share of exact exchange falls from 100% at short range to 6% at long range, which is the inverse of the crystal's electronic permittivity, and is half way between at 0.4 Å.", "As the Fermi level rises through the gap, the defect's charge goes from 0 to −1. (0/−1) is shallow: no deeper state of its hole was found, and a hydrogen-like model with a calculated band mass of 0.27 free-electron masses binds it by roughly 0.015 eV. No positive state was found to be stable in the gap.", "Counting from the valence-band top, the study from r²SCAN+rVV10's energies, in HSE06's gap of 0.5 eV, has (0/−1) shallow, about 0.015 eV from the valence-band top by a hydrogen-like model.", "At a charge of −1, it has 2 As at 2.45 Å and 2 Sb at 2.64 Å, where Zn had 2 As at 2.46 Å and 2 Sb at 2.63 Å.", "The remaining notes are on the crystal's structure and ground state.", "In r²SCAN+rVV10, a gap as narrow as this crystal's is often half the real one, or less."]}, "run_times": {"this_property": ["Our DFT code, r²SCAN DFPT permittivity and Born charges with their ground state (8 atoms, 180 k-points, 891-point k-mesh for the density and further k-points of its own for the field's response): 3.6 min on 16 vCPUs (AMD EPYC).", "Our DFT code, RPA@r²SCAN dielectric matrix at one q-point with its ground state (8 atoms, 4 k-points, 930 empty bands, 150 eV screening cutoff): 33 s on 16 vCPUs (AMD EPYC).", "Our DFT code, DD-RSH-CAM single point (8 atoms, 75 k-points): 2.1 min on 16 vCPUs (AMD EPYC).", "Our DFT code, DD-RSH-CAM's screened stand-in single point with band energies, 2 runs (8 atoms, 75 k-points): 2.6 min (bands at 3 k-points) and 3.6 min (bands at 5 k-points) on 16 vCPUs (AMD EPYC).", "Our DFT code, r²SCAN single point, 2 runs (8 atoms): 11 s (45 k-points) and 29 s (180 k-points) on 4 vCPUs (AMD EPYC).", "Our DFT code, r²SCAN single point with band energies (8 atoms, 5×5×5 k-mesh, bands at 194 k-points): 17 s on 16 vCPUs (AMD EPYC).", "Our DFT code, r²SCAN single point with band energies, 2 runs (8 atoms, 5×5×5 k-mesh): 19 s (bands at 5 k-points) and 26 s (bands at 20 k-points) on 4 vCPUs (AMD EPYC).", "Our DFT code, HSE06 single point with band energies, 2 runs (8 atoms, 75 k-points): 2.2 min (bands at 3 k-points) and 3.0 min (bands at 5 k-points) on 16 vCPUs (AMD EPYC).", "Our DFT code, r²SCAN single point with band energies (8 atoms, 75 k-points, bands at 4 k-points): 13 s on 4 vCPUs (AMD EPYC).", "Our DFT code, r²SCAN DFPT permittivity and Born charges with their ground state (8 atoms, 36 k-points): 1.9 min on 16 vCPUs (AMD EPYC).", "Our DFT code, r²SCAN DFPT Γ-point phonons with their ground state (8 atoms, 36 k-points): 28 s on 16 vCPUs (AMD EPYC).", "pydefect, finite-size charge corrections, 8 runs: 2 to 3 s each on 4 vCPUs (AMD EPYC), summing to 18 s.", "Its runs, timed or not, include those on the perfect crystal, and the semilocal search for the defect's structures."]}}